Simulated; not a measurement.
{"formula": "FeAuSb6", "space_group": "C2/m", "property": "magnetic ground state among collinear orders", "method": {"name": "r²SCAN+rVV10", "program": "dft", "known_error": "On metals of V to Ni other than oxides and halides in our tests, it told rightly whether a magnet has a net moment or is an antiferromagnet in 82 of 96, made strong magnets' net moments 14% too large on average, and gave moments to 13 of 22 that have no magnetic order. Its competing phases and elements may have used any of our builds. Put on one zero, their energies agreed within 0.13 meV per atom in nine of ten, but about one magnetic run in fifty ended in another state."}, "notes": ["The moments are spins alone, and a site's is that within a sphere whose radius is about 0.4 of its atom's shortest bond.", "The values with spin–orbit coupling rest on a further run, with no atom moved and the spins started along c. All the others leave it out.", "The polarisation is averaged over about 0.1 eV.", "Moments that are too large can reverse the polarisation's sign, as they do in iron.", "r²SCAN puts the magnetic metals Cr, Fe and Co too low in energy beside many of their compounds, so one that has been made can seem unstable, most of all where that element is among its competing phases.", "In our tests, without rVV10, r²SCAN made most magnetic metals' net moments too large, a few by over half. A weak moment can be several times too large, and even a large one may not be real."], "caution": "Some of these results are doubtful; see the notes after them.", "values": {"magnetic_order": "ferromagnetic", "kind_of_order_is_decided_in_this_method": true, "net_moment_μB_per_formula_unit": 0.66, "magnetisation_T": 0.038, "site_moments_μB": {"Fe": 0.74, "Au": 0.04}, "spin_polarisation_at_fermi_level_percent": 33, "with_spin_orbit": {"sizes_of_spin_moments_μB": {"Fe": 0.74}, "net_spin_moment_μB_per_formula_unit": 0.71}, "without_it_on_the_same_k_points": {"sizes_of_spin_moments_μB": {"Fe": 0.75}, "net_spin_moment_μB_per_formula_unit": 0.72}, "list_of_orders": [{"order": "parallel spins", "energy_meV_per_magnetic_atom": 0}, {"order": "spins opposed in all of the Fe–Fe pairs at 4.64 Å and none at 6.68 Å (0.6 μB on Fe)", "energy_meV_per_magnetic_atom": 8.4}, {"order": "no moments", "energy_meV_per_magnetic_atom": 14.0}, {"order": "spins opposed in half of the Fe–Fe pairs at 4.64 Å and none at 6.68 Å (0.4 μB on Fe)", "energy_meV_per_magnetic_atom": 17.3}]}, "structure": {"cell": {"a": 13.159, "b": 9.282, "c": 9.353, "beta": 134.4}, "sites": [["Fe", "4e", 0.25, 0.25, 0], ["Au", "4f", 0.25, 0.25, 0.5], ["Sb", "4i", 0.1421, 0, 0.2915], ["Sb", "4i", 0.1766, 0, 0.0185], ["Sb", "8j", 0.0156, 0.3449, 0.8577], ["Sb", "8j", 0.1533, 0.1599, 0.6694]], "relaxed_in": "r²SCAN+rVV10", "starting_structure": "a calculated one from the Alexandria database"}, "ground_state": {"method": "r²SCAN+rVV10", "program": "dft", "energy_above_hull_meV_per_atom": 42}, "notes_on_the_results": {"notes": ["By their coarse meshes of k-points, the list's energies can be several meV off.", "This is the lowest state found from 16 collinear starts. The list's distances and energies, per Fe, are from rougher runs with fewer k-points, on the structure relaxed from parallel spins. With the two compared states relaxed and with the full k-points, the best other state lies 8.3 meV per Fe higher. The list leaves out further states, from +19.0 up."]}}